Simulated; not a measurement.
{"formula": "ZrTi6Sb6", "space_group": "P6/mmm", "property": "relaxed structure and formation energy", "method": {"name": "r²SCAN", "program": "dft", "known_error": "On compounds other than oxides and halides in our tests, it missed measured formation enthalpies by 0.06 eV per atom and volumes by 1.6% on average. Its competing phases and elements may have used any of our builds. Put on one zero, their energies agreed within 0.13 meV per atom in nine of ten, but about one magnetic run in fifty ended in another state."}, "notes": ["A learned potential took the relaxation's first steps, and DFT finished it. No distortion of lower symmetry was looked for, except any that an order of spins or orbitals brings, so the crystal may be unstable against one.", "The values with spin–orbit coupling rest on a further run, with no atom moved. All the others leave it out.", "The hull is built from a list of measured and predicted phases of these elements, in the same method. Most of those were relaxed by a learned potential and then loosely by DFT, which in a few left the potential's cell as it was.", "In our tests the cohesive energies of 22 transition metals missed by 0.4 eV per atom on average, and a compound carries its elements' errors in proportion.", "The states at the Fermi level are averaged over about 0.1 eV.", "A label such as Sb1 counts that element's sites, in the structure's order.", "The formation energy is relative to ω-Zr (lower in r²SCAN than its usual form), ω-Ti (lower in r²SCAN than its usual form) and rhombohedral Sb.", "Our list of phases has no other structure of this formula, so none was compared."], "values": {"formation_energy_eV_per_atom": -0.629, "energy_above_hull_meV_per_atom": 0, "cohesive_energy_eV_per_atom": 4.4, "band_gap_eV": 0.0, "states_at_fermi_level_per_eV_per_atom": 0.4, "unenhanced_sommerfeld_coefficient_mJ_per_K2_per_mol_of_atoms": 0.95, "density_g_per_cm3": 7.09, "volume_Å3_per_atom": 19.98, "magnetic_order": "none", "formation_energy_with_spin_orbit_eV_per_atom": -0.627, "band_gap_with_spin_orbit_eV": 0.0, "states_at_fermi_level_with_spin_orbit_per_eV_per_atom": 0.4, "dimensions_of_bonding": 3, "is_polar": false, "nearest_neighbours_Å": {"Ti–Sb": 2.83, "Zr–Sb": 2.9}, "neighbours": {"Zr": "8 Sb (2 at 2.90 and 6 at 3.28 Å, the nearest two 180° apart)", "Ti": "6 Sb (2 at 2.83, 2 at 2.86 and 2 at 2.89 Å) and 4 Ti at 2.84 Å", "Sb1": "6 Ti at 2.86 Å, 3 Zr at 3.28 Å and 3 Sb at 3.28 Å", "Sb2": "6 Ti at 2.83 Å and 3 Sb at 3.28 Å", "Sb3": "6 Ti at 2.89 Å and 1 Zr at 2.90 Å"}, "shortest_distances_of_other_pairs_Å": {"Zr–Ti": 3.68}, "lowest_mixture_of_other_formulas": [{"formula": "TiSb", "space_group": "P6_3/mmc", "share_of_atoms": 0.769, "formation_energy_eV_per_atom": -0.567, "structure_is_from": "the Materials Project"}, {"formula": "ZrTiSb", "space_group": "I4/mmm", "share_of_atoms": 0.231, "formation_energy_eV_per_atom": -0.729, "structure_is_by_analogy": true}], "energy_above_that_mixture_meV_per_atom": -24}, "structure": {"cell": {"a": 5.676, "c": 9.308}, "sites": [["Zr", "1a", 0, 0, 0], ["Ti", "6i", 0.5, 0, 0.2517], ["Sb", "2c", "1/3", "2/3", 0], ["Sb", "2d", "1/3", "2/3", 0.5], ["Sb", "2e", 0, 0, 0.3119]], "relaxed_in": "r²SCAN", "before_relaxation": {"source": "a guess, made by putting other elements into another crystal's structure, and relaxing or resizing it with learned potentials", "space_group": "P6/mmm", "cell": {"a": 5.652, "c": 9.349}, "sites": [["Zr", "1a", 0, 0, 0], ["Ti", "6i", 0.5, 0, 0.2486], ["Sb", "2c", "1/3", "2/3", 0], ["Sb", "2d", "1/3", "2/3", 0.5], ["Sb", "2e", 0, 0, 0.3088]]}}, "notes_on_the_results": {"notes": ["The relaxed crystal is itself among the listed phases, one built by analogy with a form of ZrTi₆Sn₆.", "No lower state came from starting with parallel spins."]}, "run_times": {"relaxation_and_ground_state": ["The learned potential PET-MAD, first guess at the structure, which DFT may not use (13 atoms): 18 s on 4 vCPUs (AMD EPYC).", "r²SCAN single point, 5 runs (13 atoms): from 12 s (144 k-points, light settings) to 31 s (486 k-points) on 4 vCPUs (AMD EPYC), summing to 91 s.", "r²SCAN relaxation (13 atoms, 196 k-points, 5 steps): 7 s on 16 vCPUs (AMD EPYC).", "r²SCAN single point with band energies (13 atoms, 245 k-points, bands at 90 k-points): 10 s on 16 vCPUs (AMD EPYC).", "r²SCAN single point with density of states (13 atoms, 100 k-points, 800-point k-mesh for the density of states): 23 s on 4 vCPUs (AMD EPYC).", "r²SCAN+SOC single point with density of states (13 atoms, 100 k-points, 800-point k-mesh for the density of states): 25 s on 16 vCPUs (AMD EPYC).", "Together these used 20 vCPU-minutes."]}}